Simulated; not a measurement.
{"formula": "Sb", "space_group": "Pm-3m", "property": "surface energy and work function", "of": {"face": "(1 1 0)", "termination": "half a plane of Sb, with Sb at 2.17 Å beneath it as cut"}, "method": {"name": "r²SCAN+rVV10 on a slab", "program": "dft", "known_error": "In our r²SCAN tests, work functions were 0.2 eV too low on average and up to 0.7 (37 faces of 16 crystals), and five elements' mean surface energies within 21% of measurement; compounds' are untested."}, "notes": ["The surface stress is rough: in our test on one face of a metal, it went from 0.8 to 1.9 N/m with the mesh and the thickness.", "The cut leaves half of one plane on each side, and a face that ends in a whole plane can have very different values. The measurements needn't be of this ending.", "The cut breaks 15.0 Sb–Sb (3.07 Å) bonds per nm², for the two new faces together.", "The slab is bare and stoichiometric. A learned potential (PET-OMat) chose its cut and starting positions, from which r²SCAN+rVV10 relaxed it. A reconstruction may have been missed, and no other thickness was tried.", "The values leave out spin–orbit coupling.", "The remaining notes are on the crystal's structure and ground state.", "A measured crystal that otherwise matches it is reported with a distortion to a lower symmetry, which the calculated one lacks.", "A real form can lie above another if it is made at high pressure or temperature. DFT can also misrank two forms, as r²SCAN puts rutile above anatase, and hcp Co above bcc."], "caution": "Some of these results are doubtful; see the notes after them.", "values": {"surface_energy_J_per_m2": 0.58, "work_function_eV": 4.37, "tensile_surface_stress_averaged_over_directions_N_per_m": 0.3, "outer_atoms_move_out_from_slab_middle_A": {"Sb": -0.17}}, "measured": ["The measured work function is 4.6 eV, from the energies of photoelectrons, on a crystalline evaporated film, for the crystal whose published structure has space group R-3m (Apker et al., Physical Review, 1949).", "A measured value depends on the face, and on how clean and flat the surface was.", "Measured on Sb (rhombohedral, R-3m): work function 4.6 eV.", "Measured on Sb (amorphous): work function 4.55 eV.", "Measured on Sb (R-3m): work function 4.7 eV."], "structure": {"cell": {"a": 3.072}, "sites": [["Sb", "1a", 0, 0, 0]], "relaxed_in": "r²SCAN+rVV10", "starting_structure": "a calculated one from the Materials Project", "slab": {"atoms": 14, "thickness_A": 15.2, "surface_cell": {"a": 3.07, "b": 8.69, "gamma": 90.0}}}, "ground_state": {"method": "r²SCAN+rVV10", "program": "dft", "energy_above_hull_meV_per_atom": 46, "magnetic_order": "none"}, "notes_on_the_results": {"notes": ["The final run, on a finer mesh than the relaxation's, leaves forces of up to 0.13 eV/Å, so the moves are rough.", "Another cut of this face gives 0.47 J/m².", "The remaining notes are on the crystal's structure and ground state.", "Another structure of this formula, a measured one (COD 9009655) in space group R-3m, whose strongest bonds, judged by their lengths, form layers, lies 45 meV per atom below the crystal."]}, "run_times": {"this_property": ["The learned potential PET-OMat, first guess at the structure, which DFT may not use (1 atom): 7 s on 4 vCPUs (AMD EPYC).", "The learned potential PET-OMat, screening and relaxations of candidate slabs, 3 runs (at most 112 atoms): from 18 s (1 face) to 31 s (7 faces) on 16 vCPUs, summing to 79 s.", "r²SCAN+rVV10 relaxation in a fixed cell (5 atoms, 144 k-points, cell with vacuum, 4 steps): 7 s on 4 vCPUs (AMD EPYC).", "r²SCAN+rVV10 relaxation in a fixed cell, 4 runs (cell with vacuum): from 8 s (7 atoms, 108 k-points, 4 steps) to 43 s (22 atoms, 36 k-points, 5 steps) on 16 vCPUs, summing to 96 s.", "r²SCAN+rVV10 single point, 7 runs: from 8 s (5 atoms, 324 k-points, cell with vacuum) to 25 s (7 atoms, 234 k-points, cell with vacuum) on 4 vCPUs, summing to 2.0 min.", "r²SCAN+rVV10 single point, 3 runs (cell with vacuum): from 12 s (11 atoms, 144 k-points) to 40 s (22 atoms, 72 k-points) on 16 vCPUs, summing to 80 s.", "Together these used 77 vCPU-minutes.", "These runs were for 5 cuts of its faces together."]}}